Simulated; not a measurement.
{"conductor": "Zr (hcp)", "boundary": "Σ13 (31-40)[0001] symmetric tilt boundary", "disorientation_deg": 27.8, "series": ["The resistance of grain boundaries in Zr (hcp): symmetric tilt about [0001]", "The resistance of grain boundaries in Zr (hcp): twins by 180° about the boundary's normal", "The resistance of the Σ13 (31-40)[0001] symmetric tilt boundary in hcp conductors"], "method": "Landauer transmission at zero bias between two semi-infinite perfect crystals, from plane-wave PAW DFT in our DFT code, in r²SCAN, PBEsol and LAK (the meta-GGA of Lebeda, Aschebrock and Kümmel), all on one structure. The junction's potential comes from a slab of 140 atoms, with about 15 Å or more of each crystal, k-points that span 38 Å or more, a Gaussian smearing of 0.1 eV and no search for lower electronic states. Each crystal's potential comes from a bulk run of its own. The plane waves fade out smoothly around 300 eV in r²SCAN, 300 eV in PBEsol and 570 eV in LAK. The conductance per area, G, is averaged over the electrons' energies at 300 K, with the atoms at rest, and is summed over 293 inequivalent k-points in r²SCAN, which the program refined. With G₁ and G₂ the perfect crystals' ballistic conductances, the specific resistance is 1/G − (1/G₁ + 1/G₂)/2, a formula that takes the arriving electrons' directions to be randomised. 1 fΩ m² is 10⁻¹⁵ Ω m². In r²SCAN, PBEsol and LAK we left out the program's second self-consistent run, at 300 K and on refined k-points.", "structure_found_by": "The clean boundary is flat, ordered and at 0 K. 1,111 trials on interatomic potentials, ranked by the learned potential PET-MAD, proposed its forms. r²SCAN relaxed the best in a periodic bicrystal, whose boundaries are about 13 Å apart, and this is the lowest that ended soundly, or the simplest that ties with it. It was then set between two perfect crystals at r²SCAN's lattice, which were held at the offset of that bicrystal's grains, and r²SCAN relaxed the 25 Å between them again, in a slab with about 7 Å or more of each.", "tests": "On 15 ordered grain boundaries in 11 conductors, 25 Å of each crystal in the slab changed the resistance by at most 0.5%. Relaxing a region about 10 Å thicker around each of those boundaries changed its resistance by at most 2%. As a second code, SIESTA with TBtrans repeated 200 of our smaller ordered boundaries in PBEsol, on the same structures and by the same formula. Of those, 95 had a guest, and 183 were drawn at random. It gave no result on 2 more. Our DFT code's whole resistance differed from SIESTA's by a median 1.3%, and by at most 20%.", "lab_check": "This method missed its lab check. As a share of what measured polycrystals show for each boundary crossed, which is itself uncertain by up to twofold, the median resistance of clean coincidence boundaries was about 90% in Al, 20% in Cu and 20% in Ni. Against less certain measurements it was about 50% in Au and 80% in Mo. Aluminium's coherent twin resisted 9 times as much as in its one measurement, in each of two programs. Earlier studies by this method missed too, as real boundaries in bulk metals resisted more than the calculated ones.", "doubts": ["Some of these results are doubtful; see the notes after them."], "results": {"r²SCAN": {"specific_resistance_fOhm_m2": 2.72, "conductance_per_fOhm_m2": 0.2086, "perfect_crystal's_ballistic_conductance_per_fOhm_m2": 0.482, "percent_of_channels_reflected": 56.7, "program's_estimate_of_the_k_sum's_error_in_the_conductance_percent": 0.7}, "PBEsol": {"specific_resistance_fOhm_m2": 2.4, "conductance_per_fOhm_m2": 0.23, "perfect_crystal's_ballistic_conductance_per_fOhm_m2": 0.513, "percent_of_channels_reflected": 55.2, "program's_estimate_of_the_k_sum's_error_in_the_conductance_percent": 0.6}, "LAK": {"specific_resistance_fOhm_m2": 3.13, "conductance_per_fOhm_m2": 0.1902, "perfect_crystal's_ballistic_conductance_per_fOhm_m2": 0.47, "percent_of_channels_reflected": 59.6, "program's_estimate_of_the_k_sum's_error_in_the_conductance_percent": 0.7}}, "range_across_methods_as_percent_of_their_mean": 26.6, "resistivity_that_one_such_boundary_across_a_line_every_10_nm_would_add_uOhm_cm": {"r²SCAN": 27.2, "PBEsol": 24.0, "LAK": 31.3}, "copper_calculated_likewise": {"boundary": "Σ5 (210)[001] symmetric tilt boundary", "specific_resistance_fOhm_m2": {"r²SCAN": 0.142, "PBEsol": 0.14, "LAK": 0.146}, "this_boundary's_over_that": {"r²SCAN": 19, "PBEsol": 17, "LAK": 21}}, "the_boundary": {"about": "In r²SCAN, for the clean boundary in the periodic bicrystal. A bond joins atoms within 3.9 Å. An atom is disturbed if its neighbours lie, as a root mean square, over a tenth of the shortest bond from their places in either grain. The grains are distorted even in their middles, so the bicrystal's two boundaries interact. ", "lattice_constants_A": [3.245, 3.245, 5.154], "energy_J_m2": 0.5, "excess_volume_A3_per_A2": 0.06, "repeat's_area_A2": 60.3, "the_boundary's_plane_is": "a glide plane", "disturbed_atoms_per_nm2": 29.8, "net_bonds_missing_per_nm2": 0.0, "shortest_distances_A": {"bicrystal": {"Zr–Zr": 2.86}, "bulk": {"Zr–Zr": 3.19}}}, "its_electrons": {"method": "r²SCAN", "percent_reflected_at_0.15_eV_below_the_Fermi_level_at_it_and_0.15_eV_above": [53, 56, 63]}, "structure": {"repeat_in_the_plane_A": [[5.154, 0.0, 0.0], [0.0, 11.7003, 0.0]], "lower_crystal": {"fills_the_heights_below_A": 0.81, "vectors_A": [[5.154, 0.0, 0.0], [0.0, 11.7003, 0.0], [0.0, -3.1501, 0.7794]], "atoms_A": [["Zr", 6.443, 9.45, 6.007], ["Zr", 3.866, 11.25, 6.526]]}, "atoms_between_A": [["Zr", 3.866, 9.893, 1.076], ["Zr", 1.289, 4.947, 1.334], ["Zr", 3.866, 6.761, 1.842], ["Zr", 1.289, 1.799, 2.1], ["Zr", 3.866, 3.598, 2.648], ["Zr", 1.289, 10.338, 2.905], ["Zr", 3.866, 0.449, 3.403], ["Zr", 1.289, 7.2, 3.641], ["Zr", 3.866, 8.98, 4.245], ["Zr", 1.289, 4.04, 4.465], ["Zr", 3.866, 5.87, 4.952], ["Zr", 1.289, 0.899, 5.198], ["Zr", 3.866, 2.675, 5.79], ["Zr", 1.289, 9.434, 6.06], ["Zr", 3.866, 11.259, 6.512], ["Zr", 1.289, 6.329, 6.714], ["Zr", 3.866, 8.065, 7.466], ["Zr", 1.289, 3.137, 7.582], ["Zr", 3.866, 4.969, 7.99], ["Zr", 1.289, 11.711, 8.266], ["Zr", 3.866, 1.736, 8.99], ["Zr", 1.289, 8.549, 9.287], ["Zr", 3.866, 10.368, 9.582], ["Zr", 1.289, 5.421, 9.662], ["Zr", 1.289, 2.354, 10.8], ["Zr", 3.866, 7.066, 10.833], ["Zr", 3.866, 4.046, 10.99], ["Zr", 1.289, 11.011, 11.233], ["Zr", 3.866, 0.986, 12.432], ["Zr", 1.289, 5.274, 12.525], ["Zr", 1.289, 8.19, 12.611], ["Zr", 3.866, 9.676, 12.626], ["Zr", 3.866, 3.826, 13.999], ["Zr", 1.289, 2.34, 14.014], ["Zr", 1.289, 11.124, 14.099], ["Zr", 3.866, 6.836, 14.192], ["Zr", 1.289, 5.16, 15.392], ["Zr", 3.866, 9.896, 15.635], ["Zr", 3.866, 1.216, 15.792], ["Zr", 1.289, 8.204, 15.825], ["Zr", 1.289, 11.271, 16.962], ["Zr", 3.866, 4.518, 17.043], ["Zr", 1.289, 2.698, 17.337], ["Zr", 3.866, 7.586, 17.634], ["Zr", 1.289, 5.861, 18.358], ["Zr", 3.866, 10.819, 18.635], ["Zr", 1.289, 8.987, 19.043], ["Zr", 3.866, 2.214, 19.159], ["Zr", 1.289, 0.479, 19.91], ["Zr", 3.866, 5.409, 20.112], ["Zr", 1.289, 3.584, 20.565], ["Zr", 3.866, 8.525, 20.834], ["Zr", 1.289, 6.749, 21.427], ["Zr", 3.866, 0.02, 21.672], ["Zr", 1.289, 9.891, 22.159], ["Zr", 3.866, 3.13, 22.379], ["Zr", 1.289, 1.35, 22.984], ["Zr", 3.866, 6.299, 23.222], ["Zr", 1.289, 4.487, 23.719], ["Zr", 3.866, 9.448, 23.976], ["Zr", 1.289, 7.65, 24.524], ["Zr", 3.866, 0.911, 24.783], ["Zr", 1.289, 10.797, 25.29], ["Zr", 3.866, 4.043, 25.549]], "upper_crystal": {"fills_the_heights_above_A": 25.814, "vectors_A": [[-5.154, 0.0, 0.0], [0.0, -11.7003, 0.0], [0.0, 3.1501, 0.7794]], "atoms_A": [["Zr", -1.289, 2.25, 19.319], ["Zr", 1.289, 0.45, 19.838]]}}, "notes_on_the_results": {"doubts": ["The bicrystal in which it was searched was distorted even in its grains' middles, so thicker grains may have another form."]}, "run_times": ["r²SCAN relaxation between two leads, in our DFT code (100 atoms): 277 s on 32 vCPUs (AMD EPYC 9755).", "r²SCAN transmission in our DFT code (140 atoms): 108 s on one H100.", "PBEsol transmission in our DFT code (140 atoms): 89 s on one H100.", "LAK transmission in our DFT code (140 atoms): 135 s on one H100."]}